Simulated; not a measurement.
{"formula": "Pb(HF2)F3", "space_group": "C2/c", "property": "band gap", "method": {"name": "HSE06, without phonons or spin–orbit coupling, but for the values that name the coupling", "program": "dft"}, "notes": ["The change that spin–orbit coupling makes to the gap is from HSE06 made self-consistent with it."], "values": {"band_gap_eV": 4.33, "gap_type": "direct", "valence_top_at": "Γ", "conduction_bottom_at": "Γ", "least_direct_gap_eV": 4.33, "band_gap_with_spin_orbit_eV": 4.34, "least_direct_gap_with_spin_orbit_eV": 4.34}, "structure": {"cell": {"a": 9.829, "b": 5.229, "c": 8.19, "beta": 124.72}, "sites": [["Pb", "4a", 0, 0, 0], ["H", "4e", 0, 0.3654, 0.25], ["F", "4e", 0, 0.8624, 0.25], ["F", "8f", 0.0631, 0.3518, 0.4176], ["F", "8f", 0.2337, 0.1038, 0.1751]], "relaxed_in": "r²SCAN+rVV10", "starting_structure": "a calculated one from the Alexandria database"}, "ground_state": {"method": "r²SCAN+rVV10", "program": "dft", "energy_above_hull_meV_per_atom": 63, "band_gap_eV": 2.99, "band_gap_with_spin_orbit_eV": 3.02, "magnetic_order": "none"}, "notes_on_the_results": {"on_the_method": {"known_error": "In our tests on ten ionic halides to which it gave 4 to 6 eV, HSE06 was 1.1 to 2.6 eV narrower than the measured band gap."}}, "run_times": {"this_property": ["HSE06 single point with band energies (14 atoms, 60 k-points, bands at 4 k-points): 21 s on 16 vCPUs (Intel Xeon).", "HSE06 single point (14 atoms, 24 k-points): 10 s on 16 vCPUs (Intel Xeon).", "HSE06+SOC single point (14 atoms, 24 k-points): 51 s on 16 vCPUs (Intel Xeon).", "Together these used 22 vCPU-minutes."]}}